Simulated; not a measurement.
{"fragment": "H", "formula": "H", "covered_by": "Cl*, 14 in the cell, or 9.6 a nm²", "face": "θ-CuAl₂(001)", "about": "Part of a network of reactions for the thermal atomic layer deposition of CuAl2 on itself. The slab was cut from the crystal at rev-vdW-DF2's lattice (a = 6.044, c = 4.870 Å), and is 7.1 Å thick, with its lowest 55% of atoms held and Al outermost. In rev-vdW-DF2 it had the lowest surface energy of 29 endings of 9 low-index faces that aren't polar, each in its smallest cell, at chemical potentials midway between those of the film's equilibria with its two neighbouring solids. In rev-vdW-DF2's tests of this slab with Cl, CO and an adatom, a finer k-mesh than the energies' moved an energy of adsorption by up to 0.07 eV (5.8%), a wider cell (where the site was the same) by 0.02 eV (1.8%), and more held layers by 0.10 eV (8.0%), where the percentages are of those energies' mean size. The film is taken to be this form of the crystal, though it may grow in another, or be amorphous.", "method": "Plane-wave PAW DFT in our DFT code. rev-vdW-DF2 made the structures and vibrations, from starts that learned potentials proposed, and r²SCAN+rVV10, optB88-vdW and RPBE are single points on those structures. optB88-vdW is close kin to rev-vdW-DF2, so their agreement shows little. RPBE has no dispersion, so it binds large fragments too weakly, to the slab and to each other. A star marks what is adsorbed. Energies are electronic, with no zero-point energy unless they say so. PET-MAD ran with D3 dispersion. The slab is Al64Cu24, with its lowest 48 atoms held, in a cell of 1.46 nm² by 22.5 Å, with a dipole correction. Its k-mesh is 3×3 for structures and 3×3 for energies, which are extrapolated from a Gaussian smearing of 0.2 eV. Each energy had a search for lower electronic states. rev-vdW-DF2's also tested for a magnet, and the other methods have spin only where it found one. In a bond or a structure the slab's atoms are marked (s) and the layer's (l), and z is from the slab's highest atom under the layer alone. Atoms count as bonded within 1.22 times the sum of their covalent radii plus 0.1 Å, and hollows of different stacking aren't told apart. Wavenumbers are with the slab held still, so by the reduced mass the stretch of a bond to one of its atoms is too low, by up to about half where that atom is much the lighter. The layer is held still too, so the stretch of a heavy atom's bond to one of its light atoms can be several times too low. The layer's copies are spectators, and whatever the equation names is added to them. Every structure has that same count, which stay whole on the slab but are arranged anew, and its energy is taken against the layer alone, as its own search arranged it, which needn't be the lowest way. What is added can squeeze the spectators into the rest of a small cell, which can cost more than on a wide face at this coverage. Only a metal atom that is added, bare or in a complex, may bond to spectators, and not if one of its ligands is their like. Any other bond to one counts as another species, and so as another step. Whether such a layer would form, or last at a process's temperature, isn't tested here.", "the_layer_alone_in_rev-vdW-DF2": {"copies_by_their_bonds": {"Cl to 2 Al": 8, "Cl to 1 Al": 5, "Cl to 3 Al": 1}, "it_rebuilds_the_face": "It moves atoms of the slab by up to about 1.7 Å."}, "known_errors": ["Against 9 binding energies of H, O and small molecules on Ru, Rh and Ir, derived from measurements, the mean absolute error was 0.33 eV (29% of the mean size) in rev-vdW-DF2, 0.49 (43%) in r²SCAN+rVV10, 0.33 (29%) in optB88-vdW and 0.29 (25%) in RPBE. In rev-vdW-DF2, all of them were too strong. RPBE's error is mostly that of NH₃ and two alkanes, which it binds too weakly or not at all. In rev-vdW-DF2, 7 differences between them of over 0.2 eV (0.61 on average) were 25% off, and 100% had the right sign. So rev-vdW-DF2 missed our pass mark (0.2 eV and 25%, with differences under 50% off and 85% right in sign). Trends between faces are barely tested. No measured case had a halogen, a precursor or a large ligand, or was on Mo or a compound.", "That check is of clean faces. Among spectators only two values were checked, water's binding among O on Ru and CO's barrier to burning among O on Rh (with 0.44 of a layer, against the measured 0.5), and the mean absolute error was 0.18 eV (20% of the mean size) in rev-vdW-DF2, 0.33 (37%) in r²SCAN+rVV10, 0.18 (21%) in optB88-vdW and 0.27 (30%) in RPBE. These are too few for a pass.", "A lower arrangement may exist. A fragment that is no step's reactant has seldom had such a start.", "Of 161 random states and tops on covered faces, a search twice as long from another seed found one lower by over 0.1 eV for 29 (18%), by 1.12 eV at most, and only a higher one for 25. It found one for 1 of the 2 that had none.", "In 14 random cases with no spin in the narrower cells, VASP's r²SCAN+rVV10 gave the saddles' heights over their two ends within 0.008 eV of this program's on average (1.0% of their mean size), and 0.04 eV at worst."], "search": "The learned potential PET-MAD relaxed 56 starts, and then 32 changes to the lowest. Some were set aside, as one of the slab's atoms left its site (4 starts). Another learned potential relaxed the lowest again. DFT relaxed 5 of the proposed structures.", "reaction": "0.5 H2(g) → H*", "its_energy_eV": {"covered": {"rev-vdW-DF2": -0.26, "r²SCAN+rVV10": -0.25, "optB88-vdW": -0.3, "RPBE": -0.1, "range": "0.20 eV, 88% of their mean size (0.05 eV without RPBE)", "signs": "agree"}, "clean": {"rev-vdW-DF2": -0.09, "r²SCAN+rVV10": -0.07, "optB88-vdW": -0.14, "RPBE": -0.03}}, "rise_from_the_clean_face_eV": {"rev-vdW-DF2": -0.16, "r²SCAN+rVV10": -0.18, "optB88-vdW": -0.16, "RPBE": -0.06, "range": "0.12 eV, 86% of their mean size (0.02 eV without RPBE)", "signs": "agree"}, "in_rev-vdW-DF2": {"bonded": "H to 3 Al", "bonded_on_the_clean_face": "H to 1 Al", "bonds_to_the_slab_Å": {"H1–Al(s)": [1.82, 1.86, 1.92]}, "bader_charge_e": "not given, as its basins were doubtful", "work_function_eV": {"the_layer_alone": 5.3, "with_it": 5.29}, "wavenumbers_cm-1": "789 964 1160", "to_the_nearest_spectators_Å": ["H1–Cl(l) 2.63", "H1–Cl(l) 3.00", "H1–Cl(l) 3.06"], "structure_Å": "H1 0.00 0.00 -0.90; Al(s) 1.19 -1.43 -0.85; Al(s) 1.28 1.43 -0.85; Al(s) -1.49 0.65 -0.07; Cl(l) 0.30 1.49 1.24; Cl(l) -1.92 -1.26 1.04; Cl(l) 1.30 -1.72 1.28"}, "notes_on_the_results": {"doubts": ["H*, with the layer, moves an atom of the slab by about 1.78 Å, so it doesn't simply lie on the face as that was cut."]}, "run_times": ["a search for a fragment's layers with the learned potential PET-MAD (108 atoms): 1,717 s on 16 vCPUs (AMD EPYC).", "anneals by molecular dynamics, and relaxations with a learned potential, and not DFT (102 atoms): 121 s on one shared H100.", "relaxations with a learned potential, and not DFT, 2 runs (102 to 103 atoms): 2 s each on one shared H100.", "rev-vdW-DF2 relaxation of a slab in our DFT code, 10 runs (102 to 103 atoms): 88 to 565 s each on 16 vCPUs (AMD EPYC, Intel Xeon).", "rev-vdW-DF2 single point on a slab in our DFT code, with a search for lower electronic states, 4 runs (102 to 103 atoms): 158 to 331 s each on 16 vCPUs (AMD EPYC, Intel Xeon).", "a search for a fragment's poses with the learned potential PET-MAD (89 atoms): 40 s on 16 vCPUs (AMD EPYC).", "a search for a fragment's poses among spectators with the learned potential PET-MAD (103 atoms): 403 s on 16 vCPUs (Intel Xeon).", "r²SCAN+rVV10 single point on a slab in our DFT code, with a search for lower electronic states, 2 runs (102 to 103 atoms): 132 to 160 s each on 16 vCPUs (AMD EPYC).", "optB88-vdW single point on a slab in our DFT code, with a search for lower electronic states, 2 runs (102 to 103 atoms): 49 to 65 s each on 16 vCPUs (AMD EPYC).", "RPBE single point on a slab in our DFT code, with a search for lower electronic states, 2 runs (102 to 103 atoms): 27 to 44 s each on 16 vCPUs (AMD EPYC).", "rev-vdW-DF2 force constants of an adsorbate by finite differences in our DFT code (103 atoms): 129 s on 16 vCPUs (AMD EPYC)."]}